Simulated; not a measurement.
{"formula": "Cs2GeCl6", "space_group": "Fm-3m", "property": "band gap", "method": {"name": "HSE06, without phonons or spin–orbit coupling, but for the values that name the coupling", "program": "dft", "known_error": "In our tests on 31 oxides and halides of Zn, Cd, Ga, In, Ge, Sn or Sb, HSE06's gap was nearly always narrower than the measured one, by 0.55 eV on average."}, "structure": {"cell": {"a": 10.147}, "sites": [["Cs", "8c", 0.25, 0.25, 0.25], ["Ge", "4a", 0, 0, 0], ["Cl", "24e", 0.2281, 0, 0]], "relaxed_in": "r²SCAN+rVV10", "starting_structure": "a measured one from the Crystallography Open Database"}, "values": {"band_gap_eV": 3.46, "gap_type": "direct", "valence_top_at": "Γ", "conduction_bottom_at": "Γ", "least_direct_gap_eV": 3.46, "band_gap_with_spin_orbit_eV": 3.44}, "ground_state": {"method": "r²SCAN+rVV10", "program": "dft", "energy_above_hull_meV_per_atom": 0, "band_gap_eV": 2.52, "magnetic_order": "none"}, "notes_on_the_results": {"notes": ["The gap with spin–orbit coupling is HSE06's, less the 0.02 eV that the coupling takes from the gap in r²SCAN on this structure."]}, "run_times": {"this_property": ["HSE06 single point (9 atoms, 4×4×4 k-mesh): 8 s on 16 vCPUs (AMD EPYC).", "r²SCAN single point, 2 runs (9 atoms): 6 s (4×4×4 k-mesh) and 7 s (6×6×6 k-mesh) on 4 vCPUs (AMD EPYC).", "r²SCAN single point with band energies, 2 runs (9 atoms, 4×4×4 k-mesh): 6 s (bands at 20 k-points) and 6 s (bands at 2 k-points) on 4 vCPUs (AMD EPYC).", "r²SCAN+SOC single point with band energies (9 atoms, 4×4×4 k-mesh, with a search for the band edges over many further k-points): 7 s on 16 vCPUs (AMD EPYC).", "Together these used 5.7 vCPU-minutes.", "Of these, the runs added for a study of the band edges with spin–orbit coupling (methods run: r²SCAN, r²SCAN+SOC) used 3.5 vCPU-minutes.", "A calculation may also rest on runs that weren't added for it."]}}